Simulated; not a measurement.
{"reaction": "[In(NH₂OH)₂(H₂O)₄]³⁺ + NH₂OH ⇌ [In(NH₂OH)₃(H₂O)₃]³⁺ + H₂O", "what": "Binding of NH₂OH, to give In(III) with 3 × hydroxylamine, at a net charge of +3", "ligand": {"name": "hydroxylamine", "as_a_neutral_molecule": "NH₂OH", "SMILES_without_its_movable_protons,_and_with_its_donors_numbered": "[NH2:1][O-:2]"}, "about": "An equilibrium in water at 25 °C and infinite dilution, of the sort that decides what wet etches, cleans and polishes dissolve and keep in solution. A complex here has one central atom, and is given in its lowest form found, with whatever number of bound waters that has. Ions and ligands are crossed to fill series, so many of these species would really precipitate, polymerise or react further, or form too slowly to be seen, and none of that is considered.", "series": ["Binding of NH₂OH, to give M(III) with 3 × hydroxylamine, at a net charge of +3", "Binding of L, with a charge of 0, to give In(III) with 3 × L, at a net charge of +3", "Binding of NH₂OH, to give In(III) with n × hydroxylamine, at a net charge of +3"], "method": {"solvent": "There are two models of the water, both inside a continuum. The fuller one gives each solute 12 explicit outer waters, beyond any that are bound to its centre. The other has no outer waters. The continuum has no hydrogen bonds, and hydrates small or highly charged ions too weakly, so without outer waters a reaction that neutralises charge is often too favourable by many powers of ten.", "structures": "The learned potential OrbMol-v2, with a cheap continuum and corrections from DFT, searched the number of bound waters, the donors, the protons' places, the shape and the conformation. The lowest forms were then relaxed in B3LYP-D4 by PySCF, in C-PCM water with SMD's radii, with def2-SVP on H to F, def2-TZVP on heavier atoms (less the main groups' f functions), and diffuse functions on N, chalcogens and halogens. They were ranked by their free energy in ωB97M-V, the main method, less 8 kJ/mol for each bound water, which is our estimate of its gain from outer waters. The lowest was given outer waters, as were any close second and any likely form with one or two more bound waters, which may last only among outer ones. The lowest of those was then taken, by that method and the potential's vibrations, or by DFT's own where those were in doubt. It's used in every method. The model with no outer waters uses the form from which that cluster was begun, which needn't be its own lowest. Except under its clusters, a species is described below as it is with no outer waters.", "outer_waters": "The learned potential searched about 250 arrangements of the outer waters on that form, and B3LYP-D4 relaxed the whole of the likeliest cluster in which the solute keeps its protons and ligands. Its vibrations are from one-sided differences of DFT's forces, less the potential's estimate of their anharmonic error. A solute X has the chemical potential of X(H₂O)₁₂, less that of (H₂O)₁₂ at a twelfth of the liquid's concentration. One minimum so stands for the liquid's many arrangements. Bound waters may come off as it relaxes, which leaves more than 12 outer ones, and those further ones are subtracted at water's own chemical potential. The solute's conformation isn't searched again among the waters, so it may keep an inner hydrogen bond that they would really open. A free ligand, or an ion with only water's ligands, usually has the mean of two or three independent searches. Any CCSD(T) value with outer waters is ωB97M-V's, plus what CCSD(T) changes in the reaction without them, in which each proton is for this counted as H₃O⁺ less H₂O. There is none if a species has another form among the waters.", "free_energies": "All methods share the terms for nuclear motion: a rigid rotor with B3LYP-D4's unscaled harmonic vibrations, from differences of its forces, with Grimme's free-rotor entropy for modes under about 100 cm⁻¹. Small imaginary wavenumbers, which waters' nearly free turns often give, count as real. The terms include the spin's multiplicity and the symmetry number, which for a complex and its clusters is that of its donors on the nearest ideal polyhedron, halved if it's chiral and its ligand isn't. A linear complex has the whole molecule's, if that is larger. Other forms, conformers and orbital degeneracy aren't counted. Solutes are at 1 mol/L, and water is the pure liquid.", "energies": "Final energies are single points by PySCF, in the def2-TZVPD basis with density fitting, in SMD's continuum of water at 25 °C, with SMD18's radii for Br and I and at least 2 Å for each metal. Elements past Kr have def2's scalar-relativistic core potentials, and there is no other relativity, no spin–orbit coupling and no counterpoise correction. The second continuum is C-PCM, with 1.2 times the van der Waals radii (1.32 Å for H, and at least 2.4 Å for metals) and no surface tensions. The values in a vacuum are on the same structures. There most ions with two or more negative charges don't bind their last electrons, which only the basis holds in. CCSD(T) is a composite estimate of its basis limit in a vacuum, with ωB97M-V's solvation energy added: Hartree–Fock in quadruple zeta, MP2's correlation extrapolated from triple and quadruple zeta (both by PySCF), and Psi4's DLPNO-CCSD(T) less its local MP2 in triple zeta, with its normal cut-offs, but for a tight one on pairs and looser ones on triples. The bases are jun-cc-pV(n+d)Z for H, B to F and Al to Cl, cc-pwCVnZ for the d block, and aug-cc-pwCVnZ less its highest diffuse shell for the heavier p block, with core potentials from Cu on. The d block's outer cores and the heavier p block's d shells are correlated, and other cores are frozen. On 14 small reactions of ours, the local approximation was 0.014 eV (0.6% of their mean size) from canonical CCSD(T) on average, and at most 0.04 eV (3%), and bound every complex a little too weakly.", "water": "With outer waters, a water molecule's chemical potential is the step from (H₂O)₁₂ to (H₂O)₁₃, by the means of about 16 searches of each. Without them, it's that of one molecule in the continuum, at 55.34 mol/L.", "properties": "Charges, spins and Wiberg's bond orders are of ωB97M-V's orbitals in SMD, in intrinsic atomic orbitals that are built on the free atoms' Hartree–Fock orbitals. The frontier levels are that calculation's too, where the lowest empty one is often a diffuse state, and the dipole is about the centre of mass.", "tests": "Of 464 species that were searched again with twice the starts, 13 came out over 14 kJ/mol lower with outer waters, which is 2.5 powers of ten in a constant, and 13 as much higher. The largest fall was 25 kJ/mol. Of 925 searches of outer waters on ions that had several, 1 ended over 25 kJ/mol above their middle one, or the lower of two. Such a stray is left out, but wouldn't be noticed in a complex with a ligand, which nearly always has only one. In 189 reactions with no outer waters, ωB97M-V/def2-QZVPPD was 2.9 kJ/mol from the main method on average (4.2% of their free energies' mean size). In 189 reactions with no outer waters, ωB97M-V by Psi4 was 0.9 kJ/mol from the main method on average (1.3% of their free energies' mean size).", "runs": "The runs below include those on rival forms, whose warnings needn't apply to the forms that are used."}, "results": [{"model": "with 12 outer waters", "equation": "[In(NH₂OH)₂(H₂O)₄]³⁺ + NH₂OH ⇌ [In(NH₂OH)₃(H₂O)₃]³⁺ + H₂O", "known_error": "Against 553 binding constants that were measured, or follow from measured constants, ωB97M-V's values with 12 outer waters were 2.5 powers of ten off on average (50% of their mean size), with a mean error of +1.8. The other methods' average misses were: PBE0-D3(BJ) 3.3, r²SCAN-D4 2.9, CCSD(T) 2.5 (on 131). Between like-charged cases that differ only in the ion or the ligand, the 2741 changes were off by 67% of their measured mean size, and 92% of the 1754 of a power of ten or more had the right sign. Within one oxidation state, the 2708 changes were off by 67% of their measured mean size, and 92% of the 1736 of a power of ten or more had the right sign. The check of ωB97M-V, whose marks were 2 powers of ten, 50% and 85%, was missed. For the 270 with a ligand that we class, like this one, as binding by one donor, the mean error was +0.3, with a standard deviation of 1.9. For the 17 with this ion, the mean error was +0.4, with a standard deviation of 2.4. Too few have this case's charges or this ligand to give an error for those.", "scatter": "Independent searches of one solute's outer waters scatter by about 6 kJ/mol, which here is a standard deviation of about 1.5 in the value.", "log₁₀ K of binding": {"ωB97M-V": 1.1, "PBE0-D3(BJ)": 1.6, "r²SCAN-D4": 2.2, "CCSD(T)": 1.3}, "agreement": "The 4 methods agree in sign, and span 1.1, or 100% of ωB97M-V's value. They share the structures and the model of the water, whose errors aren't in that spread."}, {"model": "with no outer waters", "equation": "[In(NH₂OH)₂(H₂O)₄]³⁺ + NH₂OH ⇌ [In(NH₂OH)₃(H₂O)₃]³⁺ + H₂O", "known_error": "Against 553 binding constants that were measured, or follow from measured constants, ωB97M-V's values with no outer waters were 9.3 powers of ten off on average (185% of their mean size), with a mean error of +9.3. The other methods' average misses were: PBE0-D3(BJ) 10.0, r²SCAN-D4 10.1, LC-ωPBE-D3(BJ) 10.4, CCSD(T) 9.1 (on 188). Between like-charged cases that differ only in the ion or the ligand, the 2741 changes were off by 121% of their measured mean size, and 93% of the 1754 of a power of ten or more had the right sign. Within one oxidation state, the 2708 changes were off by 120% of their measured mean size, and 93% of the 1736 of a power of ten or more had the right sign. The check of ωB97M-V, whose marks were 2 powers of ten, 50% and 85%, was missed. For the 270 with a ligand that we class, like this one, as binding by one donor, the mean error was +6.9, with a standard deviation of 5.1. For the 17 with this ion, the mean error was +11.2, with a standard deviation of 5.1. Too few have this case's charges or this ligand to give an error for those.", "log₁₀ K of binding": {"ωB97M-V": 2.8, "PBE0-D3(BJ)": 3.8, "r²SCAN-D4": 4.0, "LC-ωPBE-D3(BJ)": 3.6, "CCSD(T)": 3.0}, "agreement": "The 5 methods agree in sign, and span 1.2, or 43% of ωB97M-V's value. They share the structures and the model of the water, whose errors aren't in that spread.", "in_another_continuum": {"ωB97M-V in C-PCM": 4.4}}], "free_energy's_parts_kJ_per_mol": {"ωB97M-V energy in a vacuum": -100.4, "ωB97M-V SMD solvation": 58.1, "B3LYP-D4 nuclear motion, with spin and symmetry": 26.2, "total with no outer waters": -16.1, "ωB97M-V change to the model with outer waters": 9.7, "total with 12 outer waters": -6.4}, "species": [{"species": "[In(NH₂OH)₂(H₂O)₄]³⁺", "spin": "singlet", "coordination_number": 6, "shape": "octahedral", "opposite_each_other": ["H₂O and H₂O", "H₂O and O on N of NH₂OH", "H₂O and O on N of NH₂OH"], "bonds_to_the_centre": [{"donor": "O on N of NH₂OH", "B3LYP-D4_lengths_Å": [2.132, 2.155], "ωB97M-V_bond_orders": [0.45, 0.41]}, {"donor": "H₂O", "B3LYP-D4_lengths_Å": [2.208, 2.215, 2.22, 2.253], "ωB97M-V_bond_orders": [0.32, 0.31, 0.31, 0.28]}], "ωB97M-V_charges_e": {"In": 1.67, "NH₂OH, on average": 0.28, "H₂O, on average": 0.19}, "the_ligands'_movable_protons_are_on": {"amine N": 2}, "most_positive_proton": {"on": "O", "ωB97M-V_charge_e": 0.448, "B3LYP-D4_bond_length_Å": 0.974}, "ωB97M-V_levels_eV": {"highest filled": -11.208, "lowest empty": -0.1}, "ωB97M-V_dipole_D": 9.3, "ωB97M-V_SMD_solvation_energy_kJ_per_mol": -1835.0, "CCSD_T1_diagnostic": 0.0121, "B3LYP-D4_zero_point_energy_kJ_per_mol": 491.5, "symmetry_number": 2, "searched": {"relaxations by the learned potential": 660, "constitutions ranked by DFT": 78, "forms that DFT began to relax": 9}, "other_forms": [{"form": "[In(NH₂OH)₂(H₂O)₅]³⁺", "spin": "singlet", "shape": "capped octahedral", "donors": {"O on N of NH₂OH": 2, "H₂O": 5}, "the_ligands'_movable_protons_are_on": {"amine N": 2}, "free_energy_above_it_with_no_outer_waters_kJ_per_mol": {"ωB97M-V": 14.0, "PBE0-D3(BJ)": 20.3, "r²SCAN-D4": 11.7, "LC-ωPBE-D3(BJ)": 23.3}}], "forms_compared_with_outer_waters": {"about": "Each is from its own search, and as DFT left it. Their free energies are by ωB97M-V and the learned potential's vibrations, and are unsure by about 10 kJ/mol. ", "forms": [{"form": "[In(NH₂OH)₂(H₂O)₄]³⁺", "spin": "singlet", "shape": "octahedral", "donors": {"O on N of NH₂OH": 2, "H₂O": 4}, "the_ligands'_movable_protons_are_on": {"amine N": 2}, "free_energy_kJ_per_mol": 0}, {"form": "[In(NH₂OH)₂(H₂O)₅]³⁺", "spin": "singlet", "shape": "capped octahedral", "donors": {"O on N of NH₂OH": 2, "H₂O": 5}, "the_ligands'_movable_protons_are_on": {"amine N": 2}, "free_energy_kJ_per_mol": 26}]}, "its_clusters_with_outer_waters": [{"hydrogen_bonds_given_to_the_outer_waters": 11, "hydrogen_bonds_taken_from_them": 2, "ωB97M-V_charge_on_them_e": 0.78, "B3LYP-D4_bonds_to_the_centre_Å": {"O on N of NH₂OH": [2.145, 2.201], "H₂O": [2.188, 2.189, 2.227, 2.254]}, "ωB97M-V_chemical_potential_less_that_with_no_outer_waters_kJ_per_mol": -55.0}]}, {"species": "NH₂OH", "spin": "singlet", "the_ligands'_movable_protons_are_on": {"O on N": 1}, "most_positive_proton": {"on": "O", "ωB97M-V_charge_e": 0.421, "B3LYP-D4_bond_length_Å": 0.969}, "ωB97M-V_most_negative_donor's_charge_e": -0.55, "ωB97M-V_levels_eV": {"highest filled": -10.035, "lowest empty": 1.509}, "ωB97M-V_dipole_D": 0.78, "ωB97M-V_SMD_solvation_energy_kJ_per_mol": -21.9, "CCSD_T1_diagnostic": 0.0104, "B3LYP-D4_zero_point_energy_kJ_per_mol": 104.1, "symmetry_number": 1, "searched": {"relaxations by the learned potential": 132, "constitutions ranked by DFT": 2, "forms that DFT began to relax": 3}, "its_clusters_with_outer_waters": [{"hydrogen_bonds_given_to_the_outer_waters": 2, "hydrogen_bonds_taken_from_them": 2, "ωB97M-V_charge_on_them_e": -0.06, "ωB97M-V_chemical_potential_less_that_with_no_outer_waters_kJ_per_mol": 6.5}, {"hydrogen_bonds_given_to_the_outer_waters": 2, "hydrogen_bonds_taken_from_them": 2, "ωB97M-V_charge_on_them_e": -0.05, "ωB97M-V_chemical_potential_less_that_with_no_outer_waters_kJ_per_mol": 9.8}, {"hydrogen_bonds_given_to_the_outer_waters": 1, "hydrogen_bonds_taken_from_them": 2, "ωB97M-V_charge_on_them_e": -0.06, "ωB97M-V_chemical_potential_less_that_with_no_outer_waters_kJ_per_mol": 15.2}]}, {"species": "[In(NH₂OH)₃(H₂O)₃]³⁺", "spin": "singlet", "coordination_number": 6, "shape": "octahedral", "opposite_each_other": ["H₂O and O on N of NH₂OH", "H₂O and O on N of NH₂OH", "H₂O and O on N of NH₂OH"], "bonds_to_the_centre": [{"donor": "O on N of NH₂OH", "B3LYP-D4_lengths_Å": [2.17, 2.172, 2.173], "ωB97M-V_bond_orders": [0.41, 0.4, 0.4]}, {"donor": "H₂O", "B3LYP-D4_lengths_Å": [2.216, 2.218, 2.223], "ωB97M-V_bond_orders": [0.31, 0.31, 0.3]}], "ωB97M-V_charges_e": {"In": 1.62, "NH₂OH, on average": 0.27, "H₂O, on average": 0.19}, "the_ligands'_movable_protons_are_on": {"amine N": 3}, "most_positive_proton": {"on": "O", "ωB97M-V_charge_e": 0.446, "B3LYP-D4_bond_length_Å": 0.974}, "ωB97M-V_levels_eV": {"highest filled": -11.14, "lowest empty": 0.013}, "ωB97M-V_dipole_D": 10.0, "ωB97M-V_SMD_solvation_energy_kJ_per_mol": -1767.9, "CCSD_T1_diagnostic": 0.0121, "B3LYP-D4_zero_point_energy_kJ_per_mol": 543.5, "symmetry_number": 3, "searched": {"relaxations by the learned potential": 264, "constitutions ranked by DFT": 32, "forms that DFT began to relax": 9}, "other_forms": [{"form": "[In(NH₂OH)₃(H₂O)₄]³⁺", "spin": "singlet", "shape": "pentagonal bipyramidal", "donors": {"O on N of NH₂OH": 3, "H₂O": 4}, "the_ligands'_movable_protons_are_on": {"amine N": 3}, "free_energy_above_it_with_no_outer_waters_kJ_per_mol": {"ωB97M-V": 15.3, "PBE0-D3(BJ)": 20.0, "r²SCAN-D4": 12.6, "LC-ωPBE-D3(BJ)": 23.8}}], "B3LYP-D4_harmonic_wavenumbers_cm⁻¹": "89i 49 56 67 93 96 99 107 110 113 118 126 145 149 165 237 240 250 264 274 308 328 332 375 390 391 423 471 474 490 644 666 672 1056 1057 1060 1192 1197 1198 1215 1217 1221 1510 1528 1530 1575 1576 1578 1578 1580 1585 1596 1598 1603 3218 3223 3236 3402 3403 3404 3456 3456 3456 3720 3720 3722 3792 3794 3795", "B3LYP-D4_atoms_Å": "In 0.000 0.000 0.000; N 2.251 0.802 -1.857; O 0.978 1.238 -1.493; H 2.614 0.115 -1.161; H 2.232 0.350 -2.784; N 0.905 2.728 0.949; O 0.489 1.509 1.481; H 0.163 3.440 1.044; H 1.140 2.625 -0.061; N 2.544 -0.511 1.561; O 1.923 -0.933 0.387; H 3.547 -0.344 1.393; H 2.456 -1.227 2.298; O -1.146 -1.041 1.588; O -1.936 0.826 -0.692; O -0.433 -1.756 -1.293; H 0.343 -2.314 -1.480; H -2.537 1.102 0.022; H -0.983 -0.710 2.489; H 2.113 0.372 1.907; H 2.900 1.602 -1.903; H -1.857 1.592 -1.289; H 1.740 3.068 1.449; H -0.825 -1.543 -2.158; H -1.006 -2.003 1.624", "forms_compared_with_outer_waters": {"about": "Each is from its own search, and as DFT left it. Their free energies are by ωB97M-V and the learned potential's vibrations, and are unsure by about 10 kJ/mol. ", "forms": [{"form": "[In(NH₂OH)₃(H₂O)₃]³⁺", "spin": "singlet", "shape": "octahedral", "donors": {"O on N of NH₂OH": 3, "H₂O": 3}, "the_ligands'_movable_protons_are_on": {"amine N": 3}, "free_energy_kJ_per_mol": 0}, {"form": "[In(NH₂OH)₃(H₂O)₄]³⁺", "spin": "singlet", "shape": "pentagonal bipyramidal", "donors": {"O on N of NH₂OH": 3, "H₂O": 4}, "the_ligands'_movable_protons_are_on": {"amine N": 3}, "free_energy_kJ_per_mol": 14}]}, "its_clusters_with_outer_waters": [{"hydrogen_bonds_given_to_the_outer_waters": 10, "hydrogen_bonds_taken_from_them": 4, "ωB97M-V_charge_on_them_e": 0.53, "B3LYP-D4_bonds_to_the_centre_Å": {"O on N of NH₂OH": [2.194, 2.195, 2.202], "H₂O": [2.183, 2.205, 2.212]}, "ωB97M-V_chemical_potential_less_that_with_no_outer_waters_kJ_per_mol": -43.8}], "the_first_cluster's_B3LYP-D4_atoms_Å": "In 0.000 0.000 0.000; N 1.682 0.602 -2.450; O 0.523 1.088 -1.832; H 2.315 0.207 -1.729; H 1.424 -0.141 -3.126; N 0.655 2.987 0.632; O 0.470 1.748 1.242; H 0.613 3.723 1.351; H -0.083 3.184 -0.060; N 2.774 0.040 1.265; O 2.139 -0.500 0.148; H 3.778 0.159 1.077; H 2.627 -0.597 2.084; O -0.553 -0.968 1.902; O -2.114 0.363 -0.409; O -0.223 -1.930 -1.057; H 0.547 -2.526 -0.835; H -2.581 1.047 0.161; H -0.962 -0.280 2.493; H 2.355 0.960 1.495; H 2.172 1.392 -2.926; H -2.268 0.569 -1.363; H 1.601 3.029 0.159; H -0.189 -1.810 -2.046; H 0.251 -1.305 2.390; O 0.139 3.675 -2.827; H 0.169 2.802 -2.375; H -0.060 4.319 -2.132; O 1.704 -1.791 3.088; H 1.744 -1.742 4.055; H 1.882 -2.741 2.846; O 2.780 3.099 -3.176; H 1.894 3.535 -3.201; H 3.299 3.464 -3.908; O 3.191 2.883 -0.455; H 3.178 3.044 -1.427; H 3.791 3.552 -0.093; O 2.039 -3.158 -0.316; H 2.306 -2.230 -0.106; H 2.609 -3.454 -1.067; O 2.086 -4.284 2.152; H 2.129 -3.989 1.207; H 2.955 -4.671 2.341; O -1.436 1.275 3.101; H -0.687 1.665 2.591; H -1.317 1.524 4.048; O -1.849 0.669 -3.112; H -2.193 1.391 -3.659; H -0.953 0.959 -2.813; O 3.562 -4.064 -2.421; H 3.285 -3.694 -3.274; H 4.505 -3.844 -2.355; O -3.312 1.993 1.273; H -2.720 1.824 2.049; H -3.221 2.939 1.082; O -0.048 -1.393 -3.692; H -0.126 -2.093 -4.357; H -0.826 -0.809 -3.812; O -1.214 1.899 5.772; H -1.246 2.850 5.963; H -0.391 1.596 6.186"}], "run_times": ["a search by a learned potential (OrbMol-v2, with a cheap continuum), with single points by B3LYP-D4 in C-PCM water in PySCF (29 atoms): 427 s on 16 vCPUs (AMD EPYC).", "relaxation of the likeliest forms by B3LYP-D4 in C-PCM water, in PySCF, 3 runs (25 to 29 atoms): 183 to 1,010 s each on 8 vCPUs (AMD EPYC).", "a search by a learned potential (OrbMol-v2, with a cheap continuum), with single points and forces by B3LYP-D4 in C-PCM water in PySCF, 3 runs (26 to 29 atoms): 548 to 692 s each on 16 vCPUs (AMD EPYC, Intel Xeon).", "a search by a learned potential (OrbMol-v2, with a cheap continuum), with single points by B3LYP-D4 in C-PCM water in PySCF, 2 runs (3 to 5 atoms): 18 to 40 s each on 8 vCPUs (AMD EPYC).", "relaxation of the likeliest forms by B3LYP-D4 in C-PCM water, in PySCF, 2 runs (3 to 5 atoms): 17 to 33 s each on 4 vCPUs (AMD EPYC).", "vibrations by B3LYP-D4 in C-PCM water, in PySCF, 2 runs (3 to 5 atoms): 5 to 11 s each on 4 vCPUs (AMD EPYC).", "def2-TZVPD single points in PySCF, in four functionals in SMD water, and in ωB97M-V also in C-PCM and a vacuum, 9 runs (3 to 28 atoms): 11 to 1,358 s each on 4 vCPUs (AMD EPYC).", "vibrations by B3LYP-D4 in C-PCM water, in PySCF, 4 runs (23 to 28 atoms): 467 to 1,173 s each on 16 vCPUs (AMD EPYC, Intel Xeon).", "a search of outer waters by a learned potential (OrbMol-v2, with a cheap continuum), 7 runs (41 to 64 atoms): 557 to 1,475 s each on 32 vCPUs (AMD EPYC, Intel Xeon).", "relaxation with outer waters by B3LYP-D4 in C-PCM water, in PySCF, 6 runs (41 to 62 atoms): 406 to 2,026 s each on 16 vCPUs (AMD EPYC).", "def2-TZVPD single points in PySCF, in three functionals in SMD water, 4 runs (59 to 64 atoms): 809 to 1,318 s each on 32 vCPUs (AMD EPYC, Intel Xeon).", "vibrations with outer waters by B3LYP-D4 in C-PCM water, in PySCF, 9 runs (41 to 61 atoms): 809 to 2,697 s each on 32 vCPUs (AMD EPYC, Intel Xeon).", "def2-TZVPD single points in PySCF, in three functionals in SMD water, 3 runs (41 atoms): 702 to 901 s each on 8 vCPUs (AMD EPYC, Intel Xeon).", "relaxation with outer waters by B3LYP-D4 in C-PCM water, in PySCF (64 atoms): 575 s on 32 vCPUs (AMD EPYC)."]}